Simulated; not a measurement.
{"formula": "ThSb", "space_group": "Fm-3m", "property": "surface energy and work function", "of": {"face": "(1 1 1)", "termination": "half a plane of Th, with Sb at 1.83 Å beneath it as cut"}, "method": {"name": "r²SCAN+rVV10 on a slab", "program": "dft", "known_error": "In our r²SCAN tests, work functions were 0.2 eV too low on average and up to 0.7 (37 faces of 16 crystals), and five elements' mean surface energies within 21% of measurement; compounds' are untested."}, "notes": ["The surface stress is rough: in our test on one face of a metal, it went from 0.8 to 1.9 N/m with the mesh and the thickness.", "The cut leaves half of one plane on each side, and a face that ends in a whole plane can have very different values.", "The cut breaks 17.2 Th–Sb (3.18 Å) bonds per nm², for the two new faces together.", "The slab is bare and stoichiometric. A learned potential (PET-OMat) chose its cut and starting positions, from which r²SCAN+rVV10 relaxed it. A reconstruction may have been missed, and no other thickness was tried.", "The values leave out spin–orbit coupling."], "structure": {"cell": {"a": 6.351}, "sites": [["Th", "4a", 0, 0, 0], ["Sb", "4b", 0.5, 0.5, 0.5]], "relaxed_in": "r²SCAN+rVV10", "starting_structure": "a measured one from the Crystallography Open Database", "slab": {"atoms": 16, "thickness_A": 14.7, "surface_cell": {"a": 4.49, "b": 7.78, "gamma": 90.0}}}, "values": {"surface_energy_J_per_m2": 1.65, "work_function_eV": 2.74, "tensile_surface_stress_averaged_over_directions_N_per_m": 0.1, "outer_atoms_move_out_from_slab_middle_A": {"Th": -0.59}}, "ground_state": {"method": "r²SCAN+rVV10", "program": "dft", "energy_above_hull_meV_per_atom": 0, "magnetic_order": "none"}, "notes_on_the_results": {"notes": ["Another cut of this face gives 1.61 J/m²."]}, "run_times": {"this_property": ["The learned potential PET-OMat, first guess at the structure, which DFT may not use (2 atoms): 11 s on 4 vCPUs (AMD EPYC).", "The learned potential PET-OMat, screening and relaxations of candidate slabs, 3 runs (at most 112 atoms): from 17 s (1 face) to 57 s (8 faces) on 16 vCPUs (AMD EPYC), summing to 96 s.", "r²SCAN+rVV10 relaxation in a fixed cell (10 atoms, 81 k-points, cell with vacuum, 4 steps): 29 s on 4 vCPUs (Intel Xeon).", "r²SCAN+rVV10 relaxation in a fixed cell, 4 runs (cell with vacuum): from 33 s (14 atoms, 54 k-points, 5 steps) to 2.3 min (28 atoms, 30 k-points, 6 steps) on 16 vCPUs (Intel Xeon), summing to 4.7 min.", "r²SCAN+rVV10 single point, 5 runs: from 15 s (2 atoms, 3,549 k-points) to 2.1 min (4 atoms, 1,638 k-points) on 4 vCPUs, summing to 5.5 min.", "r²SCAN+rVV10 single point, 4 runs (cell with vacuum): from 32 s (16 atoms, 91 k-points) to 1.9 min (28 atoms, 63 k-points) on 16 vCPUs (Intel Xeon), summing to 3.6 min.", "Together these used 3.1 vCPU-hours.", "These runs were for 5 cuts of its faces together."]}}